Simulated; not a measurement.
{"formula": "La4CoPd", "space_group": "C2/c", "property": "orbital make-up of the electronic states", "method": {"name": "r²SCAN, with Löwdin's projections of the states", "program": "our DFT code", "known_error": "In our tests on 61 crystals, our DFT code and VASP agreed within 0.05 eV on a centre and 1 point on a share nine times in ten, but another choice of orbitals often changes a share by 10 to 60% of itself, and typically moves a centre by 0.1 eV, or by 0.3 for an early metal's d and 0.7 for a metal's p."}, "notes": ["Our DFT code projects the states on free atoms' orbitals, made orthogonal by Löwdin's method, and our own script averages over energy, so counts and shares are approximate.", "A shell's centre is the mean energy of the middle 80% of its filled states, over all its element's atoms, and its marks are the means around their 10% and 90% points. Its count includes its share of the bonds, so a formally empty shell has one too.", "Energies are from the Fermi level, and states are counted down to −12 eV, or −17 for La 5d. A shell may have gaps between its marks, so its centre is a mean and needn't be a level. Weight in a distant band can pull a mark far out, and the centre too.", "Densities of states are of both spins, and are converged to about 5%, except beside narrow peaks and in dips. Those at the Fermi level are averaged over about 0.1 eV, so beside a steep edge they take in its tail.", "The rest of the states lies in shells that aren't named, such as most elements' outer s, or in no orbital, as between the atoms. Most metals' empty p shells aren't projected on, so their neighbours' counts and shares take in part of that weight.", "The d shell of La is wide enough to take in part of the neighbours' states, so its weight in the filled states and at the Fermi level can be too high.", "The f shell of La is empty in the free atom, so its count is mixed in from other states, and its weight in the filled states and at the Fermi level depends much on the projection.", "The remaining notes are on the crystal's structure and ground state.", "r²SCAN puts the magnetic metals Cr, Fe and Co too low in energy beside many of their compounds, so one that has been made can seem unstable, most of all where that element is among its competing phases.", "r²SCAN can give a metal moments that are too large, or that the real one lacks, and can choose the wrong order."], "structure": {"cell": {"a": 8.7, "b": 12.485, "c": 6.479, "beta": 102.47}, "sites": [["La", "8f", 0.1012, 0.1616, 0.0209], ["La", "8f", 0.1878, 0.4161, 0.4388], ["Co", "4e", 0, 0.999, 0.25], ["Pd", "4e", 0, 0.6235, 0.25]], "relaxed_in": "r²SCAN", "starting_structure": "a calculated one from the Alexandria database"}, "values": {"filled_shells": {"La 5d": {"electrons_per_atom": 2.3, "centre_eV": -1.53, "lower_mark_eV": -3.3, "upper_mark_eV": -0.3}, "La 4f": {"electrons_per_atom": 0.2, "centre_eV": -1.44, "lower_mark_eV": -3.3, "upper_mark_eV": -0.2}, "Co 3d": {"electrons_per_atom": 7.9, "centre_eV": -1.81, "lower_mark_eV": -2.5, "upper_mark_eV": -1.0}, "Pd 4d": {"electrons_per_atom": 9.2, "centre_eV": -3.41, "lower_mark_eV": -3.7, "upper_mark_eV": -3.0}}, "states_at_the_fermi_level_per_eV_per_atom": 0.88, "mean_states_per_eV_per_atom_in_ranges_from_the_fermi_level": {"−1.5 to 0 eV": 1.04, "−0.3 to 0 eV": 0.89, "0 to 0.3 eV": 0.96, "0 to 1.5 eV": 1.32}, "shares_at_the_fermi_level_percent": {"La 5d": 66, "Co 3d": 10, "La 4f": 7, "Pd 4d": 3, "the rest": 14}, "states_at_the_fermi_level_per_eV_per_atom_of_its_element": {"La 5d": 0.87, "La 4f": 0.088, "Co 3d": 0.52, "Pd 4d": 0.14}}, "ground_state": {"method": "r²SCAN", "program": "our DFT code", "energy_above_hull_meV_per_atom": 51, "magnetic_order": "ferromagnetic"}, "notes_on_the_results": {"notes": ["Within 1.5 eV of the Fermi level the density of states, per eV and atom and averaged over about 0.1 eV, is highest (1.80) at the upper end of that range. Within 1.5 eV of the Fermi level it is lowest (0.87) at −0.85 eV."]}, "run_times": {"this_property": ["Our DFT code, r²SCAN single point with density of states, 2 runs (12 atoms, 150 k-points, 1,100-point k-mesh for the density of states, spin-polarised): 3.2 to 4.2 min each on 16 vCPUs (AMD EPYC)."]}}